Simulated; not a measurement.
{"formula": "InGaP2", "space_group": "R3m", "property": "point defect", "of": {"defect": "In on Ga's site"}, "method": {"name": "HSE06 supercell at one k-point, with the atoms held where r²SCAN left them after a search in PBEsol, and corrected for its size", "program": "VASP 6.6.1, with our DFT code for the band gap and the permittivities, and pydefect 0.10.1 for the correction", "known_error": "This sort of defect wasn't checked systematically, but donors' levels deeper than 0.1 eV were 0.3 eV from measured ones on average, and anion vacancies' 0.5 eV."}, "notes": ["Charges from +2 to −2 were calculated, in a supercell of 48 atoms whose images lie 10.6 Å apart. There, at one mean-value k-point, away from Γ, VASP relaxed 16 defect structures with PBEsol, and then, with r²SCAN, the best at each charge that the defect held. A relaxation stops, often at its first step in the second functional, once it is predicted to gain under 4 meV more in the first or 8 meV in the second, and that gain is counted. One that runs out of steps may have up to 50 meV left. The size correction (after Kumagai and Oba) uses a static permittivity of 12.2 to 12.4 by axis.", "VASP then ran HSE06 on one of the defect's structures and on the perfect cell, with the atoms held. Those are the states that were stable in r²SCAN or might become so, and the hybrid hasn't tested any other charge. The valence-band top is the perfect cell's highest level, moved by r²SCAN's step from its k-point to the true top, and the gap of 1.5 eV is HSE06's by our DFT code.", "An electron that might trap itself beside it wasn't sought. Only the nearest neighbours are listed, so longer bonds may be left out."], "caution": "The crystal's structure or ground state is in some doubt; see the notes after the results.", "structure": {"cell": {"a": 4.014, "c": 19.761}, "sites": [["In", "3a", 0, 0, 0], ["Ga", "3a", 0, 0, 0.4997], ["P", "3a", 0, 0, 0.1293], ["P", "3a", 0, 0, 0.6187]], "relaxed_in": "r²SCAN", "starting_structure": "a calculated one from the Materials Project"}, "values": {"host_band_gap_eV": 1.49, "stable_charges": [0], "transition_levels": []}, "ground_state": {"method": "r²SCAN", "program": "our DFT code", "energy_above_hull_meV_per_atom": 42, "magnetic_order": "none"}, "notes_on_the_results": {"notes": ["The defect is neutral at every Fermi level, with no level found in the gap. No positive state was found to be stable in the gap. No negative state was found to be stable in the gap.", "Counting from the valence-band top, the study from r²SCAN's energies, in the same gap, has no level in the gap.", "At a charge of 0, it has 4 P at 2.52 to 2.58 Å, where Ga had 4 P at 2.35 to 2.43 Å.", "The remaining notes are on the crystal's structure and ground state.", "Another structure of this formula, one from Alexandria in space group I-42d, lies 30 meV per atom below the crystal.", "At its size, the gap in r²SCAN is typically 20 to 40% too narrow, by our tests, and can be under half the real one."]}, "run_times": {"this_property": ["Our DFT code, r²SCAN single point (4 atoms, 108 k-points): 6 s on 4 vCPUs (AMD EPYC).", "Our DFT code, HSE06 single point with band energies (4 atoms, 196 k-points, bands at 1 k-point): 26 s on 16 vCPUs (AMD EPYC).", "Our DFT code, r²SCAN single point with band energies (4 atoms, 196 k-points, bands at 4 k-points): 5 s on 4 vCPUs (AMD EPYC).", "Our DFT code, r²SCAN DFPT Γ-point phonons, permittivity and Born charges with their ground state (4 atoms, 256 k-points, 864-point k-mesh for the density and further k-points of its own for the field's response): 25 s on 16 vCPUs (AMD EPYC).", "pydefect, finite-size charge corrections, 14 runs: 2 to 3 s each on 4 vCPUs, summing to 33 s.", "Its runs, timed or not, include those on the perfect crystal, and the semilocal search for the defect's structures."]}}